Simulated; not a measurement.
{"formula": "Cs8Au2S3", "space_group": "Cmmm", "property": "orbital make-up of the electronic states", "method": {"name": "r²SCAN+rVV10, with Löwdin's projections of the states", "program": "our DFT code", "known_error": "In our tests on 61 crystals, our DFT code and VASP agreed within 0.05 eV on a centre and 1 point on a share nine times in ten, but another choice of orbitals often changes a share by 10 to 60% of itself, and typically moves a centre by 0.1 eV, or by 0.3 for an early metal's d and 0.7 for a metal's p."}, "notes": ["Our DFT code projects the states on free atoms' orbitals, made orthogonal by Löwdin's method, and our own script averages over energy, so counts and shares are approximate.", "A shell's centre is the mean energy of the middle 80% of its filled states, over all its element's atoms, and its marks are the means around their 10% and 90% points. Its count includes its share of the bonds, so a formally empty shell has one too.", "Energies are from the valence-band top, and states are counted down to −12 eV, or −17 for Cs 5p and S 3p. A shell may have gaps between its marks, so its centre is a mean and needn't be a level. Weight in a distant band can pull a mark far out, and the centre too.", "The shares of the highest filled and the lowest empty state are means over any states that are degenerate with them. Those within 0.3 eV can differ, since a flatter band nearby can outweigh that state.", "The empty d shell of Cs isn't projected on, so the other atoms' shares take in part of that weight.", "These states are calculated without spin–orbit coupling, which would split Au 5d and Cs 5p.", "The remaining notes are on the crystal's structure and ground state.", "The gap in r²SCAN+rVV10 is typically 20 to 30% too narrow, by our tests."], "caution": "Some of these results are doubtful; see the notes after them.", "structure": {"cell": {"a": 11.86, "b": 16.757, "c": 5.791}, "sites": [["Cs", "4i", 0, 0.1218, 0], ["Cs", "4i", 0, 0.3926, 0], ["Cs", "8q", 0.2338, 0.388, 0.5], ["Au", "4j", 0, 0.2437, 0.5], ["S", "2c", 0.5, 0, 0.5], ["S", "4g", 0.2234, 0, 0]], "relaxed_in": "r²SCAN+rVV10", "starting_structure": "a calculated one from the Alexandria database"}, "values": {"filled_shells": {"Cs 5p": {"electrons_per_atom": 6.0, "centre_eV": -8.73, "lower_mark_eV": -9.2, "upper_mark_eV": -8.2}, "Au 5d": {"electrons_per_atom": 10.0, "centre_eV": -2.89, "lower_mark_eV": -2.9, "upper_mark_eV": -2.8}, "S 3p": {"electrons_per_atom": 5.4, "centre_eV": -0.46, "lower_mark_eV": -0.8, "upper_mark_eV": -0.1}}, "shares_within_0.3_eV_of_the_valence_band_top_percent": {"S 3p": 90, "the rest": 9}, "shares_within_0.3_eV_of_the_conduction_band_bottom_percent": {"S 3p": 5, "the rest": 95}, "shares_of_the_highest_filled_state_percent": {"S 3p": 89, "the rest": 11}, "shares_of_the_lowest_empty_state_percent": {"S 3p": 4, "the rest": 96}}, "ground_state": {"method": "r²SCAN+rVV10", "program": "our DFT code", "energy_above_hull_meV_per_atom": 81, "magnetic_order": "none"}, "notes_on_the_results": {"notes": ["The highest energy at which Cs 5p holds most of the states is −8.11 eV, and the next band begins 5.15 eV above that.", "The rest of the states lies in shells that aren't named, such as most elements' outer s, or in no orbital, as between the atoms. At the conduction-band bottom it is so large that the named shells are a poor description. Most metals' empty p shells aren't projected on, so their neighbours' counts and shares take in part of that weight."]}, "run_times": {"this_property": ["Our DFT code, r²SCAN+rVV10 single point with density of states (13 atoms, 45 k-points, 360-point k-mesh for the density of states): 46 s on 16 vCPUs (Intel Xeon)."]}}